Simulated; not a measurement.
{"formula": "MgCo3C", "space_group": "Pm-3m", "property": "phonon-limited electrical resistivity", "method": {"name": "An attempt at harmonic phonons and their coupling to each spin's electrons by linear response in PBEsol, without spin–orbit coupling, and then at the Boltzmann equation with the spins held as they came out, whose result our own script scales to the converged plasma energies", "program": "dft"}, "notes": ["Magnons and disorder of the spins are left out. They add to the resistivity and mix the two spins' currents, the more so the nearer the ordering temperature is, which isn't calculated here.", "These numbers are for spins that are held in order, which can itself make directions differ. If the real crystal orders only below 300 K, or not at all, then at 300 K its current isn't polarised, and any disordered moments may scatter more than the phonons do.", "It's in PBEsol since we don't run r²SCAN's linear response on magnets.", "The remaining notes are on the crystal's structure and ground state.", "r²SCAN puts the magnetic metals Cr, Fe and Co too low in energy beside many of their compounds, so one that has been made can seem unstable, most of all where that element is among its competing phases.", "r²SCAN can give a metal moments that are too large, or that the real one lacks, and can choose the wrong order."], "caution": "Some of these results are doubtful; see the notes after them.", "values": {"resistivity_300K_microohm_cm": null}, "structure": {"cell": {"a": 3.767}, "sites": [["Mg", "1a", 0, 0, 0], ["Co", "3c", 0, 0.5, 0.5], ["C", "1b", 0.5, 0.5, 0.5]], "relaxed_in": "r²SCAN", "starting_structure": "a calculated one from the Materials Project"}, "ground_state": {"method": "r²SCAN", "program": "dft", "energy_above_hull_meV_per_atom": 53, "magnetic_order": "antiferromagnetic"}, "notes_on_the_results": {"notes": ["No value is given. PBEsol loses or turns 79% of its moments, so the response would be of another state than the ground state's. Either state may be the real one.", "Its moments change by 41% with the smearing and k-points of the linear response, so they are too fragile for it. The run's numbers follow all the same. They may be far off.", "The DFT code relaxed the crystal again in PBEsol, starting from the ground state's magnetic order, where its volume is 3.3% smaller. The moments within its atoms' spheres are 79% below the ground state's. Linear response gave its harmonic phonons and their coupling to each spin's electrons, on a mesh that stands for a supercell 11 Å wide.", "With the spins held as they came out, the Boltzmann equation gives a perfect crystal 43.5 μΩ cm from phonons at 300 K, as the inverse of its mean conductivity. It is 43.2 in the plane of a and b, and 44.3 along c. The mean free path, weighted by the current, is 3.91 nm.", "Carriers, in PBEsol: those of each spin have a plasma energy of 2.17 eV and 0.58 states per eV per atom, with λ = 0.50 and λ_tr = 0.46. λ_tr counts each collision by how much it turns the current.", "The two spins conduct alike along every direction, so the current isn't polarised.", "By Drude's formula, the resistivity is scaled from the plasma energies on the Fermi surface's mesh to the converged ones. On half as many points along each axis of that mesh, it differs by up to 4%. For any spin that carries much of the current, the full mesh's density of states is within 3% of the converged one. The phonons' own mesh wasn't refined. At q = (0.5, 0, 0), q = (0.5, 0, 0.25), q = (0.5, 0.5, 0) and q = (0.5, 0.5, 0.25) in the reciprocal axes of the cell that is given, where a distortion would double the magnetic cell, the phonons are merely interpolated, so an instability there could be missed.", "The remaining notes are on the crystal's structure and ground state.", "In its magnetic order, a distortion strains the crystal by up to 1.4%, which is averaged out in the structure that is given."], "on_the_method": {"known_error": "It leaves out magnons and disorder of the spins, and in our tests it gave 0.24 to 0.79 times the measured resistivities of seven magnets that are ordered at 300 K, and Fe's current a polarisation of 21%, against 77% measured in a film (arXiv:2412.20531). Those runs had passed the checks that this one failed."}}, "run_times": {"this_property": ["PBEsol single point, 2 runs (10 atoms, spin-polarised): 18 s (100 k-points) and 64 s (968 k-points) on 4 vCPUs (Intel Xeon).", "PBEsol relaxation (10 atoms, 384 k-points, spin-polarised, 5 steps): 19 s on 16 vCPUs (Intel Xeon).", "PBEsol DFPT electron–phonon coupling with its ground state and Boltzmann resistivity (10 atoms, 486 k-points, 18-point q-mesh, 9,216-point fine k- and q-mesh, spin-polarised): 49 min on 60 vCPUs (Intel Xeon).", "Together these used 50 vCPU-hours."]}}